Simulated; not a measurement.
{"formula": "Lu2TiO5", "space_group": "C2/c", "property": "electronic permittivity and Born charges", "method": {"name": "HSE06 perturbation theory, with the ions held, on the structure from r²SCAN", "program": "dft", "known_error": "In our tests of HSE06 on 19 crystals without moments, the electronic permittivity was typically 2% from the measured one, and at worst 35% too low."}, "notes": ["The indices and the reflectance, at normal incidence, hold well below the gap and above the vibrations, and the polarisability is by Clausius and Mossotti's relation. A single permittivity is a mean over directions, and the single index and the reflectance follow from the mean electronic permittivity. The principal indices are listed lowest first, and the birefringence is their spread.", "Tensors have x along a and y in the plane of a and b, and a Born tensor is that of the atom at its site's listed position, with a row for each direction of the field. An element's sites are numbered in the structure's order.", "The remaining notes are on the crystal's structure and ground state.", "In a wide-gap oxide of Ti, V, Nb, Ta, Mo or W, the gap in r²SCAN is typically 0 to 15% below the measured edge of absorption, by our tests."], "caution": "Some of these results are doubtful; see the notes after them.", "values": {"electronic_permittivity": 4.28, "refractive_index": 2.07, "principal_refractive_indices": [2.033, 2.062, 2.115], "birefringence": 0.082, "reflectance_below_the_gap": 0.121, "electronic_polarisability_Å3_per_formula_unit": 12.5, "electronic_permittivity_tensor": [[4.25, 0, -0.01], [0, 4.47, 0], [-0.01, 0, 4.13]], "born_charges_e": [{"site": "Lu", "mean": 3.76, "tensor": [[3.86, -0.22, 0.02], [-0.17, 3.96, 0.21], [-0.04, -0.14, 3.46]]}, {"site": "Ti", "mean": 5.62, "tensor": [[5.23, -0.46, -0.06], [-0.01, 6.12, -0.08], [0.05, 0.17, 5.49]]}, {"site": "O1", "mean": -2.69, "tensor": [[-2.08, 0, 1.02], [0, -2.56, 0], [1.13, 0, -3.42]]}, {"site": "O2", "mean": -2.61, "tensor": [[-2.11, -0.79, 0.39], [-0.94, -3.23, 0.15], [0.39, 0.34, -2.49]]}, {"site": "O3", "mean": -2.62, "tensor": [[-3.34, 0.01, -0.89], [-0.06, -2.51, -0.42], [-0.95, -0.44, -2.0]]}]}, "structure": {"cell": {"a": 11.428, "b": 5.192, "c": 7.387, "beta": 113.73}, "sites": [["Lu", "8f", 0.1395, 0.489, 0.2552], ["Ti", "4a", 0, 0, 0], ["O", "4e", 0, 0.169, 0.25], ["O", "8f", 0.0741, 0.3188, 0.9584], ["O", "8f", 0.1704, 0.1501, 0.6405]], "relaxed_in": "r²SCAN", "starting_structure": "a calculated one from the Alexandria database"}, "ground_state": {"method": "r²SCAN", "program": "dft", "energy_above_hull_meV_per_atom": 65, "magnetic_order": "none"}, "notes_on_the_results": {"notes": ["The structure's stability wasn't tested in HSE06. In r²SCAN a vibration at Γ is imaginary, at 121i cm⁻¹.", "The remaining notes are on the crystal's structure and ground state.", "The crystal lies 65 meV per atom above another structure of this formula, one from the Materials Project in space group Pnma."]}, "run_times": {"this_property": ["HSE06 single point (16 atoms, 15 k-points): 23 s on 16 vCPUs (Intel Xeon).", "HSE06 DFPT permittivity and Born charges with their ground state (16 atoms, 15 k-points, further k-points of its own for the field's response): 47 s on 16 vCPUs (Intel Xeon).", "Together these used 19 vCPU-minutes."]}}